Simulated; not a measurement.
{"formula": "CdGeN2", "space_group": "Pna2_1", "property": "band gap", "method": {"name": "HSE06, without phonons or spin–orbit coupling, but for the values that name the coupling", "program": "dft", "known_error": "In our tests on 150 semiconductors to which it gave 1 to 4 eV, HSE06 missed the measured gap by 0.3 eV on average, and was up to about 1 eV too narrow in ionic ones."}, "values": {"band_gap_eV": 2.26, "gap_type": "direct", "valence_top_at": "Γ", "conduction_bottom_at": "Γ", "least_direct_gap_eV": 2.26, "band_gap_with_spin_orbit_eV": 2.26}, "structure": {"cell": {"a": 5.613, "b": 6.892, "c": 5.426}, "sites": [["Cd", "4a", 0.0788, 0.1237, 0], ["Ge", "4a", 0.0662, 0.6254, 0.0033], ["N", "4a", 0.0476, 0.5927, 0.3435], ["N", "4a", 0.1142, 0.1576, 0.4152]], "relaxed_in": "r²SCAN", "starting_structure": "a calculated one from the Materials Project"}, "ground_state": {"method": "r²SCAN", "program": "dft", "energy_above_hull_meV_per_atom": 0, "band_gap_eV": 1.44, "magnetic_order": "none"}, "notes_on_the_results": {"notes": ["Spin–orbit coupling doesn't change the gap in r²SCAN on this structure, and so is taken not to change HSE06's."]}, "run_times": {"this_property": ["HSE06 single point with band energies (16 atoms, 90 k-points, bands at 1 k-point): 65 s on 16 vCPUs (AMD EPYC).", "r²SCAN+SOC single point with band energies (16 atoms, 48 k-points, with a search for the band edges): 3.5 min on 16 vCPUs (AMD EPYC).", "Together these used 73 vCPU-minutes.", "Of these, the runs added for a study of the band edges with spin–orbit coupling used 56 vCPU-minutes."]}}